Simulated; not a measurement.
{"formula": "Yb2YSbO6", "space_group": "P2_1/c", "property": "Mössbauer parameters", "of": {"nucleus": "121Sb"}, "method": {"name": "r²SCAN", "program": "dft", "known_error": "In our tests its isomer shifts missed 16 measured ones by 0.5 mm/s on average, and its quadrupole couplings missed 83 measured ones of various elements, three of them Sb's, by 10% in the median."}, "notes": ["The parameters are for atoms at rest. Velocities are for the γ ray of 37.13 keV. The coupling is eQVzz, for the ground level's tabulated quadrupole moment Q of −543 mb (Stone, IAEA, INDC(NDS)-0833, 2021).", "The isomer shift is against InSb, from the density at the nucleus by a straight line that is fitted to the measured shifts of 16 sites. In our tests that line put InSb itself at +0.47 mm/s, and not at zero. How well it ranks similar crystals hasn't been tested.", "Spin–orbit coupling is left out, which can move the gradients at and beside Yb and Sb. In our tests it moved some heavy elements' by next to nothing, and Bi's in Bi₂Se₃ by over half.", "Where the asymmetry is near 1, the signs and Vzz's axis say little.", "The remaining notes are on the crystal's structure and ground state.", "r²SCAN binds trivalent Yb too weakly, by about 0.6 eV for each Yb atom beyond its usual error, and divalent YbCl₂ by 0.4, in our tests against measurement."], "caution": "The crystal's structure or ground state is in some doubt; see the notes after the results.", "values": {"sites": {"Sb": {"isomer_shift_mm_per_s": 5.35, "quadrupole_coupling_mm_per_s": 1.03, "Vzz_1e21_V_per_m2": -2.35, "asymmetry": 0.88, "Vzz_axis": "at 17° to its shortest bond (to O)"}}}, "structure": {"cell": {"a": 5.61, "b": 5.835, "c": 9.855, "beta": 124.66}, "sites": [["Yb", "4e", 0.2668, 0.0549, 0.7492], ["Y", "2a", 0, 0, 0], ["Sb", "2d", 0.5, 0, 0.5], ["O", "4e", 0.1451, 0.0514, 0.2662], ["O", "4e", 0.2706, 0.6853, 0.06], ["O", "4e", 0.3894, 0.213, 0.0683]], "relaxed_in": "r²SCAN", "starting_structure": "a guess, made by putting other elements into another crystal's structure, and relaxing or resizing it with learned potentials"}, "ground_state": {"method": "r²SCAN", "program": "dft", "energy_above_hull_meV_per_atom": 202, "magnetic_order": "none"}, "notes_on_the_results": {"notes": ["By Löwdin's projections, Sb's valence shell holds 1.04 s and 1.75 p electrons, of which the p orbital along the axis of Vzz holds 0.59 electrons, and the two across it 0.58 each on average. These counts move charge from anions to cations, so they compare only between sites with like neighbours, and to about 0.03 electron. In our tests an imbalance of under 0.2 electron followed the gradient poorly. In a few test crystals an s electron was worth about −19 mm/s of shift, and a p electron +1.", "The remaining notes are on the crystal's structure and ground state.", "r²SCAN puts ytterbium's filled 4f states too high, which often closes a gap. In that functional the crystal's electrons nearly fill whole bands, so the real one may well be a semiconductor.", "Spin–orbit coupling takes the ground state's density of states at the Fermi level from 0.23 to 0.80 per eV per atom. So large a change may come from a sharp peak, and is then unreliable."]}, "run_times": {"this_property": ["r²SCAN single point with electric field gradients, 2 runs (20 atoms): 39 s (350 k-points) and 47 s (672 k-points) on 16 vCPUs (Intel Xeon).", "r²SCAN single point (20 atoms, 350 k-points): 51 s on 16 vCPUs (Intel Xeon).", "Together these used 37 vCPU-minutes."]}}